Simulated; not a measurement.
{"formula": "LuFeO3", "space_group": "Pnma", "property": "relaxed structure and ground state", "method": {"name": "r²SCAN+U (U = 2.5 eV on Fe)", "program": "dft", "in_general": "The crystal is relaxed with density functional theory in a plane-wave PAW code, using r²SCAN+U, with spin. That is r²SCAN, a meta-GGA functional, with Dudarev's U of 1.4 eV on Ti, 1 eV on V, 1 eV on Cr, 1.7 eV on Mn, 2.5 eV on Fe, 2.3 eV on Co, 2.4 eV on Ni, 2.7 eV on Mo and 3 eV on W. DFT starts from a learned potential's guess (PET-MAD or PET-OMat) where that lies near the starting structure, and from the starting structure too where the guess goes far. A few collinear magnetic orders are tried wherever a moment survives, and the relaxation keeps the starting symmetry unless such an order, or an order of the orbitals, lowers it. All this is at 0 K, for perfectly ordered crystals, without zero-point energy, spin–orbit coupling or long-range dispersion forces. Each U acts on the metal's d orbitals, made orthogonal to its neighbours' orbitals. Shinagawa et al. fitted the values to oxides' enthalpies and cathodes' voltages (2026, arXiv:2611.35542), and we refitted V's and Fe's to measured enthalpies, since theirs act on other orbitals and are too strong on these. With a U the d electrons can settle in several states. So where a magnetic ion's electrons have a choice of orbitals, or a magnet has little or no gap, the DFT code searches for the lowest state within the cell. Where its orbitals have less symmetry than the crystal, the atoms are free to follow. Bonding puts some charge into orbitals that are formally empty, most often under 0.4 of an electron for each orbital and spin, but up to about 0.75 in those that point at the anions around trivalent or tetravalent Mn or Ni. So a d shell's printed occupations add up to more than its ion's count, by about 0.3 for a divalent ion in an oxide, 1 for a trivalent one, 2 for a tetravalent one, and 2 to 4.5 where it is formally empty.", "caveats": ["The reference energies of O₂, F₂, Cl₂ and each metal with a U, and most values of U, were fitted to measured formation enthalpies, which may have included this crystal's.", "Iron's U was chosen here to suit measured enthalpies, one measured voltage and the measured band gap of Fe₂O₃."]}, "structure": {"cell": {"a": 5.553, "b": 7.588, "c": 5.204}, "sites": [["Lu", "4c", 0.0717, 0.25, 0.478], ["Fe", "4a", 0, 0, 0], ["O", "4c", 0.4519, 0.25, 0.6244], ["O", "8d", 0.1933, 0.5633, 0.6896]], "relaxed_in": "r²SCAN+U (U = 2.5 eV on Fe)", "starting_structure": "a measured one from the Crystallography Open Database", "before_relaxation": {"space_group": "Pnma", "cell": {"a": 5.547, "b": 7.565, "c": 5.213}, "sites": [["Lu", "4c", 0.0715, 0.25, 0.48], ["Fe", "4a", 0, 0, 0], ["O", "4c", 0.4539, 0.25, 0.6199], ["O", "8d", 0.1929, 0.5621, 0.6893]]}}, "values": {"volume_Å3_per_atom": 10.96, "density_g_per_cm3": 8.44, "formation_energy_eV_per_atom": -2.837, "band_gap_eV": 2.74, "least_direct_gap_eV": 2.74, "magnetic_order": "antiferromagnetic", "net_spin_moment_μB_per_formula_unit": 0.0, "largest_atomic_spin_moment_μB": 3.93}, "measured": ["Measured at an unlisted temperature: a = 5.547 Å, b = 7.565 Å and c = 5.213 Å (Marezio et al., Acta Crystallographica B 26, 2008, 1970; COD 2107090). The relaxed volume is 0.2% larger. In the measured cell, the relaxed fractional coordinates put every atom within 0.03 Å of its measured place."], "notes_on_the_results": {"notes": ["Relaxed LuFeO₃: space group Pnma, 20 atoms in the primitive cell, 10.96 Å³ per atom, 8.44 g/cm³", "Neighbours: Lu has 8 O at 2.17 to 2.71 Å [1 more O at 3.20 Å]. Fe has 6 O (2 at 2.00, 2 at 2.02 and 2 at 2.03 Å) [FeO₆ octahedron]. O1 has 2 Fe at 2.02 Å and 2 Lu at 2.17 and 2.24 Å. O2 has 2 Fe at 2.00 and 2.03 Å and 3 Lu (1 at 2.22, 1 at 2.44 and 1 at 2.71 Å). The shortest Lu–Fe distance is 3.04 Å, Lu–Lu 3.65 Å and Fe–Fe 3.79 Å.", "Formation energy: −2.837 eV per atom, from hcp Lu (space group P6_3/mmc, ferromagnetic in r²SCAN, unlike the real metal; the moments lower it by about 25 meV per atom), Fe's fitted energy and O₂'s fitted energy.", "Magnetism: antiferromagnetic, with no net moment. Spins are opposed in all of the Fe–Fe pairs at 3.80 Å and in none at 5.20 Å. The spins form alternating (110) layers, 2.2 Å apart. The pairs that O bridges at over 140° are Fe–O–Fe at 3.81 Å (142°), all opposed. The moments within atomic spheres, whose radii are about 0.4 of each atom's shortest bond and so grow with it, are Fe ±3.93 μB.", "This is the lowest state found from 18 collinear starts. On the structure relaxed from parallel spins, rougher runs with fewer k-points give the states these energies in meV per Fe, by the share of Fe–Fe pairs that are opposed: this order (all at 3.81 Å, none at 5.22 Å and none at 5.39 Å), −192; 5/6 at 3.81 Å, none at 5.22 Å and half at 5.39 Å, −166; 2/3 at 3.81 Å, none at 5.22 Å and all at 5.39 Å, −140; 2/3 at 3.81 Å, none at 5.22 Å and half at 5.39 Å, −131; parallel, 0. With each relaxed and with the full k-points, this state lies 197 meV per Fe below parallel spins. The list leaves out further states, from −129 up.", "Occupations of the d shells' natural orbitals, out of 1 for each spin, with U = 2.5 eV on Fe: Fe, majority 1.00 × 3, 0.99 × 2 and minority 0.28, 0.27, 0.10, 0.09 × 2.", "Band gap (r²SCAN+U): 2.74 eV, direct, at the zone-boundary point k = (0, 0.5, 0.5). Here k is in the reciprocal axes of the conventional cell."]}, "run_times": {"this_calculation": ["r²SCAN+U single point, 22 runs: from 10 s (20 atoms, 36 k-points, light settings) to 67 s (40 atoms, 18 k-points, spin-polarised, light settings) on 4 vCPUs, summing to 14 min.", "r²SCAN+U single point, 7 runs (spin-polarised): from 7 s (20 atoms, 36 k-points, light settings) to 19 s (40 atoms, 16 k-points, light settings) on 16 vCPUs (AMD EPYC), summing to 1.8 min.", "r²SCAN+U relaxation, 3 runs (20 atoms, spin-polarised): from 14 s (54 k-points, 6 steps) to 77 s (200 k-points, 10 steps) on 16 vCPUs (AMD EPYC), summing to 1.9 min.", "r²SCAN+U search for the lowest filling of the orbitals (20 atoms, 18 k-points, spin-polarised, light settings): 44 s on 4 vCPUs (AMD EPYC).", "r²SCAN+U single point with band energies, 2 runs (20 atoms, 200 k-points, spin-polarised): 19 s (bands at 35 k-points) and 30 s (bands at 101 k-points) on 16 vCPUs (AMD EPYC).", "Together these used 2.1 vCPU-hours."]}}